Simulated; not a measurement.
{"formula": "C10H8CdN2O4S", "space_group": "P-42_1m", "property": "point defect", "of": {"defect": "C vacancy", "site_is_one_of": [["C", "2c", 0, 0.5, 0.3929], ["C", "2c", 0, 0.5, 0.5185], ["C", "4e", 0.1186, 0.6186, 0.2132], ["C", "4e", 0.1183, 0.6183, 0.6985], ["C", "4e", 0.1227, 0.6227, 0.3305], ["C", "4e", 0.1228, 0.6228, 0.5809]]}, "method": {"name": "r²SCAN+rVV10 supercell at one k-point, searched from several starting structures in PBEsol, corrected for its size, and set against HSE06's band edges", "program": "VASP 6.6.1, with our DFT code for the band edges and the permittivity, and pydefect 0.10.1 for the correction"}, "notes": ["Only the nearest neighbours are listed, so longer bonds may be left out.", "The remaining notes are on the crystal's structure and ground state.", "The gap in r²SCAN+rVV10 is typically 20 to 30% too narrow, by our tests."], "caution": "Some of these results are doubtful; see the notes after them.", "structure": {"cell": {"a": 6.857, "c": 11.794}, "sites": [["N", "2c", 0, 0.5, 0.155], ["N", "2c", 0, 0.5, 0.7564], ["H", "4e", 0.2127, 0.7127, 0.164], ["H", "4e", 0.2115, 0.7115, 0.7493], ["H", "4e", 0.2228, 0.7228, 0.3711], ["H", "4e", 0.2224, 0.7224, 0.5397], ["Cd", "2c", 0, 0.5, 0.9592], ["C", "2c", 0, 0.5, 0.3929], ["C", "2c", 0, 0.5, 0.5185], ["C", "4e", 0.1186, 0.6186, 0.2132], ["C", "4e", 0.1183, 0.6183, 0.6985], ["C", "4e", 0.1227, 0.6227, 0.3305], ["C", "4e", 0.1228, 0.6228, 0.5809], ["O", "8f", 0.0166, 0.8268, 0.9256], ["S", "2a", 0, 0, 0]], "relaxed_in": "r²SCAN+rVV10", "starting_structure": "a measured one from the Crystallography Open Database"}, "values": {"stable_charges": null, "transition_levels": null, "formation_energy_with_fermi_level_at_valence_band_top_eV": null, "formation_energy_with_fermi_level_in_mid_gap_eV": null}, "ground_state": {"method": "r²SCAN+rVV10", "program": "our DFT code", "energy_above_hull_meV_per_atom": 237, "magnetic_order": "none"}, "notes_on_the_results": {"notes": ["Charges from +2 to −2 were calculated, in a supercell of 104 atoms whose images lie 9.7 Å apart. There, at one mean-value k-point, away from Γ, VASP relaxed ten defect structures with PBEsol, and then, with r²SCAN+rVV10, the best at each charge that the defect held. A relaxation stops, often at its first step in the second functional, once it is predicted to gain under 4 meV more in the first or 8 meV in the second, and that gain is counted. One that runs out of steps may have up to 50 meV left. The size correction (after Kumagai and Oba) uses a static permittivity of 4.6 to 5.2 by axis. Of the six sites that C has, only three were calculated.", "The band edges are HSE06's, by our DFT code, 3.4 eV apart. Aligned by the mean electrostatic potential, HSE06's valence-band top lies 0.79 eV below r²SCAN+rVV10's, and its conduction-band bottom 0.38 eV above r²SCAN+rVV10's, whose gap is 2.23 eV with the supercell's settings. Unless it is said below, a deep level stays put while those edges move, so its depth changes by that edge's shift.", "The defect's levels aren't settled, since at a charge of −1 and −2 the whole cell rearranged. Started from the same rearrangement, the perfect supercell falls by 0.30 eV in PBEsol, so at the search's rough settings the crystal itself isn't stable.", "The study goes on without counting those runs of the defect, so none of the numbers below is settled. That leaves no calculated state at a charge of −1 and −2, though one there may be stable. It may lie far lower, so any formation energy below may be far too high, and any charge beyond those that were calculated is a guess. The perfect crystal itself may gain by the distortion that one of the defect's states sets off. As the Fermi level rises through the gap, the defect's charge goes from +1 to 0. (+1/0) lies 0.42 eV above the valence-band top and 2.98 eV below the conduction-band bottom.", "At a charge of 0, one H atom nearby moves 1.1 Å, and then has 1 N at 1.03 Å, while 2 other H atoms move 0.7 to 1.1 Å, and 3 atoms have between them formed 1 H–N bond of 1.03 Å and 1 C–N bond of 1.36 Å. At a charge of +1, with one unpaired electron and 40% of the atoms' spin on two C, one H atom nearby moves 1.4 Å, and then has 1 N at 1.04 Å, while 3 other H atoms move 0.7 to 1.0 Å, and 3 atoms have between them formed 1 H–N bond of 1.04 Å and 1 C–N bond of 1.34 Å.", "Formation energy, not settled: −0.32 eV with the Fermi level in mid-gap (−0.74 eV at the valence-band top and −0.32 eV at the conduction-band bottom), with a chemical potential, counted from the element at 0 K, of 0.00 eV for C, in equilibrium with elemental C, solid NH₄CH₂O₂N from the Materials Project, solid NH₄HCO₃ from the Materials Project and solid (NH₄)₄(CO₃)(HCO₃)₂·H₂O from the Materials Project. By these energies the crystal can't form from H₂, N₂ and O₂ at 1000 K and 1 bar (−0.71 eV for H, −1.03 eV for N and −1.10 eV for O), so, of the growths that its competing phases allow, the one that needs the least of those gases is taken, whether or not it is the best. Where the energy is below zero, the defect would form until it had moved the Fermi level. These energies put the crystal 237 meV per atom above its competing phases of other formulas, so it is taken as level with them, which narrows the chemical potentials' range or fixes them.", "At a charge of +1 the defect can capture an electron from the conduction-band bottom, which frees 2.98 eV. Its luminescence isn't settled, since with the atoms held the charge of 0 came out below its relaxed state, so these numbers are only for information. The relaxation is −0.06 eV within the cell, and 0.18 eV with the correction for its size, which would put the emission's peak at 2.80 eV.", "At a charge of −1 and −2 at least one starting structure didn't settle, or rearranged the whole cell, and is left out. It didn't settle on every site, so a lower one may have been missed. (+1/0) lies inside r²SCAN+rVV10's own valence band, and is in the gap only if it really stays put while that edge moves to HSE06's.", "These further numbers aren't settled. A state at a charge of −2 isn't counted, since the whole cell rearranged. If it is counted, then by r²SCAN+rVV10's own states, at +1, 0 and −2, the uncounted state at a charge of −2 misses being stable by 1.94 eV. A carrier in a wide orbital is counted from its band edge there, and moves with it from r²SCAN to HSE06. The energy of so spread an electron depends on the cell. At its one k-point, the perfect crystal's lowest empty level lies 0.04 eV above the conduction-band bottom. A rearranged cell's energy may include the 0.30 eV that the perfect supercell gains too."], "on_the_method": {"known_error": "This sort of defect wasn't checked systematically, but donors' levels deeper than 0.1 eV were 0.4 eV from measured ones on average, and anion vacancies' 0.6 eV; formation energies were 0.5 eV off for Schottky and Frenkel pairs, nearly all in halides, and a like calculation of neutral oxygen vacancies was 0.8 eV off."}}, "run_times": {"this_property": ["Our DFT code, r²SCAN single point (52 atoms, 16 k-points): 25 s on 4 vCPUs (AMD EPYC).", "Our DFT code, r²SCAN single point (52 atoms, 64 k-points): 18 s on 16 vCPUs (AMD EPYC).", "Our DFT code, r²SCAN single point with band energies, 3 runs (52 atoms, 16 k-points): from 14 s (bands at 9 k-points) to 23 s (bands at 34 k-points) on 16 vCPUs (AMD EPYC), summing to 55 s.", "Our DFT code, HSE06 single point with band energies (52 atoms, 18 k-points, bands at 2 k-points): 2.9 min on 16 vCPUs (AMD EPYC).", "Our DFT code, r²SCAN single point with band energies (52 atoms, 75 k-points, bands at 4 k-points): 10 s on 16 vCPUs (AMD EPYC).", "Our DFT code, r²SCAN DFPT Γ-point phonons, permittivity and Born charges with their ground state (52 atoms, 36 k-points, further k-points of its own for the field's response): 3.0 min on 16 vCPUs (AMD EPYC).", "pydefect, finite-size charge corrections, 12 runs: 2 to 4 s each on 4 vCPUs, summing to 31 s.", "Its runs, timed or not, include those on the perfect crystal, and any on an element, but not those behind its hull of competing phases."]}}